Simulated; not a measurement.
{"formula": "RhSbS", "space_group": "Pca2_1", "property": "electric field gradients and quadrupole couplings", "method": {"name": "r²SCAN", "program": "dft", "known_error": "In our tests on 74 crystals, 83 quadrupole couplings of various elements lay typically 10% from the measured ones, and within 25% four times in five, though small ones can be far off."}, "notes": ["The gradients are for atoms at rest. Vzz is the tensor's principal value of largest size. A coupling is the size of eQVzz/h, for the isotope's tabulated quadrupole moment Q (Stone, IAEA, INDC(NDS)-0833, 2021).", "Spin–orbit coupling is left out, which can move the gradients at and beside Sb. In our tests it moved some heavy elements' by next to nothing, and Bi's in Bi₂Se₃ by over half."], "caution": "The crystal's structure or ground state is in some doubt; see the notes after the results.", "values": {"sites": {"Rh": {"Vzz_1e21_V_per_m2": -3.87, "asymmetry": 0.31}, "Sb": {"Vzz_1e21_V_per_m2": 36.4, "asymmetry": 0.07, "Vzz_axis": "towards a neighbouring S", "isotope": "121Sb", "quadrupole_coupling_size_MHz": 478, "highest_NQR_line_MHz": 143}, "S": {"Vzz_1e21_V_per_m2": 4.61, "asymmetry": 0.24, "isotope": "33S", "quadrupole_coupling_size_MHz": 7.73, "highest_NQR_line_MHz": 3.9}}}, "structure": {"cell": {"a": 6.078, "b": 6.065, "c": 6.073}, "sites": [["Rh", "4a", 0.0073, 0.2353, 0], ["Sb", "4a", 0.1169, 0.6349, 0.1149], ["S", "4a", 0.1198, 0.1276, 0.3791]], "relaxed_in": "r²SCAN", "starting_structure": "a calculated one from the Alexandria database"}, "ground_state": {"method": "r²SCAN", "program": "dft", "energy_above_hull_meV_per_atom": 0, "magnetic_order": "none"}, "notes_on_the_results": {"notes": ["Among the atoms of Sb, Vzz lies along 4 different directions.", "By Löwdin's projections, Sb's p orbital along the axis of Vzz holds 0.77 electrons, and the two across it 1.12 each on average. These counts move charge from anions to cations, so they compare only between sites with like neighbours, and to about 0.03 electron. In our tests such counts followed large changes of a gradient, but not always those of about 10%.", "The remaining notes are on the crystal's structure and ground state.", "Without spin–orbit coupling, a narrow gap in r²SCAN of a compound of Sb, Te, Hg or Tl can be too wide as well as too narrow."]}, "run_times": {"this_property": ["r²SCAN single point with electric field gradients (12 atoms, 200 k-points): 27 s on 4 vCPUs (AMD EPYC).", "r²SCAN single point (12 atoms, 200 k-points): 39 s on 4 vCPUs (AMD EPYC).", "Together these used 4.4 vCPU-minutes."]}}